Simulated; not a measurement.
{"formula": "Tl2Ag2GeTe4", "space_group": "Fmm2", "property": "orbital make-up of the electronic states", "method": {"name": "r²SCAN+rVV10, with Löwdin's projections of the states", "program": "our DFT code", "known_error": "In our tests on 61 crystals, our DFT code and VASP agreed within 0.05 eV on a centre and 1 point on a share nine times in ten, but another choice of orbitals often changes a share by 10 to 60% of itself, and typically moves a centre by 0.1 eV, or by 0.3 for an early metal's d and 0.7 for a metal's p."}, "notes": ["Our DFT code projects the states on free atoms' orbitals, made orthogonal by Löwdin's method, and our own script averages over energy, so counts and shares are approximate.", "A shell's centre is the mean energy of the middle 80% of its filled states, over all its element's atoms, and its marks are the means around their 10% and 90% points. Its count includes its share of the bonds, so a formally empty shell has one too.", "Energies are from the valence-band top, and states are counted down to −12 eV, or −17 for Tl 6s, Tl 6p, Ge 4s, Ge 4p, Te 5s and Te 5p. A shell may have gaps between its marks, so its centre is a mean and needn't be a level. Weight in a distant band can pull a mark far out, and the centre too.", "The shares of the highest filled and the lowest empty state are means over any states that are degenerate with them. Those within 0.3 eV can differ, since a flatter band nearby can outweigh that state.", "The rest of the states lies in shells that aren't named, such as most elements' outer s, or in no orbital, as between the atoms. Most metals' empty p shells aren't projected on, so their neighbours' counts and shares take in part of that weight.", "These states are calculated without spin–orbit coupling, which would split Te 5p and Tl 6p.", "The remaining notes are on the crystal's structure and ground state.", "r²SCAN+rVV10 puts Cu's and Ag's filled d levels too high, so such a compound's gap is typically 0.6 to 1.1 eV too narrow, and can close."], "values": {"filled_shells": {"Tl 6s": {"electrons_per_atom": 1.9, "centre_eV": -5.16, "lower_mark_eV": -6.7, "upper_mark_eV": -1.6}, "Tl 6p": {"electrons_per_atom": 1.1, "centre_eV": null, "lower_mark_eV": null, "upper_mark_eV": -1.2}, "Ag 4d": {"electrons_per_atom": 9.9, "centre_eV": -4.24, "lower_mark_eV": -5.0, "upper_mark_eV": -2.8}, "Ge 4s": {"electrons_per_atom": 1.4, "centre_eV": -9.48, "lower_mark_eV": -12.7, "upper_mark_eV": -6.1}, "Ge 4p": {"electrons_per_atom": 2.5, "centre_eV": null, "lower_mark_eV": null, "upper_mark_eV": -2.1}, "Te 5s": {"electrons_per_atom": 1.8, "centre_eV": -11.07, "lower_mark_eV": -12.5, "upper_mark_eV": -6.3}, "Te 5p": {"electrons_per_atom": 4.4, "centre_eV": -2.48, "lower_mark_eV": -5.6, "upper_mark_eV": -0.7}}, "shares_within_0.3_eV_of_the_valence_band_top_percent": {"Te 5p": 76, "Ag 4d": 17, "Tl 6p": 2, "Tl 6s": 1, "Ge 4p": 1, "Te 5s": 1, "the rest": 3}, "shares_within_0.3_eV_of_the_conduction_band_bottom_percent": {"Te 5p": 47, "Ge 4s": 21, "Tl 6p": 17, "Te 5s": 3, "Ag 4d": 1, "Ge 4p": 1, "Tl 6s": 1, "the rest": 9}, "shares_of_the_highest_filled_state_percent": {"Te 5p": 78, "Ag 4d": 18, "Tl 6p": 1, "the rest": 2}, "shares_of_the_lowest_empty_state_percent": {"Te 5p": 41, "Ge 4s": 22, "Tl 6p": 14, "Te 5s": 6, "Ge 4p": 2, "Ag 4d": 1, "the rest": 14}}, "structure": {"cell": {"a": 11.772, "b": 12.237, "c": 7.399}, "sites": [["Tl", "8b", 0.25, 0.25, 0], ["Ag", "8c", 0, 0.1161, 0.097], ["Ge", "4a", 0, 0, 0.5175], ["Te", "8c", 0, 0.1677, 0.7352], ["Te", "8d", 0.1749, 0, 0.2983]], "relaxed_in": "r²SCAN+rVV10", "starting_structure": "a calculated one, made by putting other elements into a structure from the Materials Project or the Crystallography Open Database and relaxing it with the learned potential PET-OMat"}, "ground_state": {"method": "r²SCAN+rVV10", "program": "our DFT code", "energy_above_hull_meV_per_atom": 0, "magnetic_order": "none"}, "notes_on_the_results": {"notes": ["Part of Tl 6p lies far down, among the s bands, which pull its lower mark down to −11.4 eV, and can pull its centre too, which comes out at −4.00 eV, so neither is given as a value.", "Part of Ge 4p lies far down, among the s bands, which pull its lower mark down to −11.3 eV, and can pull its centre too, which comes out at −4.87 eV, so neither is given as a value."]}, "run_times": {"this_property": ["Our DFT code, r²SCAN+rVV10 single point with density of states (9 atoms, 6×6×6 k-mesh, 10×10×10 k-mesh for the density of states): 90 s on 16 vCPUs (Intel Xeon)."]}}